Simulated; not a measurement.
{"formula": "Rb3MnO3", "space_group": "P2_1/c", "property": "lattice thermal conductivity", "of": {"temperature_K": 600}, "method": {"name": "the phonons' Boltzmann equation with three-phonon, four-phonon and isotope scattering but none by spins, and wave-like tunnelling between branches, on forces from r²SCAN+U", "program": "The DFT code, phono3py 4.13 and FourPhonon 1.3, with our own scripts for the force constants", "known_error": "In our tests near 300 K, some in PBEsol, crystals that were too anharmonic for this method or had imaginary modes came out at 0.3 to 4 times the measured value."}, "notes": ["The crystal is taken as perfectly ordered, and any mixing of its elements on one kind of site, as in a solid solution, would usually lower the conductivity, and greatly if their masses differ widely.", "The forces are those of the antiferromagnetic state that was calculated, at 0 K. Heat that the spins carry is left out, and so is their scattering of phonons. That scattering would lower the lattice's part, above all where the spins are disordered. In our test at 300 K, MnF₂, MnO and MnTe, and NiO and Fe₂O₃ with a U, came out at 0.7 to 1.4 times their measured conductivities, but Cr₂O₃ at 3.4 times.", "An element's sites are numbered in the order in which the structure lists them.", "Wavevectors q are in the reciprocal axes of the conventional cell.", "The remaining notes are on the crystal's structure and ground state.", "In our tests on oxides, the gap in r²SCAN with a U missed measured ones by 0.5 eV on average, and was about as often too wide as too narrow.", "r²SCAN+U can choose the wrong magnetic order, or give one to a crystal that really has none."], "caution": "Some of these results are doubtful; see the notes after them.", "values": {"conductivity_W_per_m_K": null}, "structure": {"cell": {"a": 6.911, "b": 11.839, "c": 7.042, "beta": 98.7}, "sites": [["Rb", "4e", 0.0083, 0.2251, 0.0717], ["Rb", "4e", 0.3432, 0.512, 0.6436], ["Rb", "4e", 0.469, 0.2094, 0.4967], ["Mn", "4e", 0.156, 0.5035, 0.1552], ["O", "4e", 0.1031, 0.0713, 0.4062], ["O", "4e", 0.2693, 0.1164, 0.802], ["O", "4e", 0.2998, 0.6246, 0.2711]], "relaxed_in": "r²SCAN+U (U = 1.7 eV on Mn)", "starting_structure": "a calculated one from the Materials Project"}, "ground_state": {"method": "r²SCAN+U", "program": "dft", "energy_above_hull_meV_per_atom": 0, "magnetic_order": "antiferromagnetic"}, "notes_on_the_results": {"notes": ["The conductivity isn't settled, since in displacements as large as thermal motion's at 600 K the cubic forces are 32.0% of the harmonic ones, and we trust force constants of the lattice at rest only up to 30%. The fitted force constants give no imaginary phonon.", "Its phonons' widths are on average 9.9% of their frequencies, where we trust this perturbation theory only up to 8%. The solution itself came to 0.69 W/(m K), as a mean over directions. That and the figures below may be far off, and count as no values. In our tests, crystals that were too anharmonic mostly came out at 0.4 to 0.9 times their measured conductivities, but CuI at 4 times. The force constants were fitted to the forces in 70 randomly displaced supercells, with Born charges found by perturbation theory with PBEsol+U, on the crystal as relaxed in that, with a U of 3.9 eV on Mn.", "By direction, the solution came to 0.66 W/(m K) along a, 0.60 along b and 0.78 along c, and its principal values are 0.58, 0.60 and 0.89. The lowest lies 29° from a.", "The heat capacity is 1.97 MJ/(m³ K). In displacements as large as classical thermal motion's, the cubic forces are 32% of the harmonic ones. The strongest bonds set that figure, which says little of a loosely held atom. Over all the modes, most of which carry little heat, the phonons' widths are on average 9.9% of their frequencies. Four-phonon collisions make 17% of the scattering of those that carry the heat.", "Half of the heat is carried by phonons below 32 cm⁻¹, and nine tenths below 480, in a spectrum that reaches 625 and whose widest gap runs from 404 to 468. Half is carried by free paths of over 5.4 nm, in modes that hold 0.73% of the heat capacity. Half is carried by phonons that are faster than 1.7 km/s, and half by those that live longer than 3.0 ps. These medians follow whichever modes still carry the heat, so more scattering can raise them.", "By frequency, in steps of 100 cm⁻¹ from zero, the shares of the heat are 80, 6, 2, 2, 2 and 8%, with 1% above 600. By branch, counted from the lowest at each wavevector, the first 6 carry 21, 24, 19, 4, 2 and 1%, and the other 78 together 30%.", "These are the 8 modes with the largest shares of the heat on this mesh of 245 wavevectors, each with its number of equivalent wavevectors, its frequency, speed and lifetime, and their joint share: branch 3 at q = (0, 0, 1/7), ×2, 26 cm⁻¹, 3.9 km/s, 8.4 ps, 4.0%; branch 2 at q = (0, 1/5, 1/7), ×4, 21 cm⁻¹, 2.3 km/s, 12 ps, 3.1%; branch 3 at q = (1/7, 0, 0), ×2, 26 cm⁻¹, 3.7 km/s, 7.0 ps, 3.0%; branch 3 at q = (0, 1/5, 0), ×2, 21 cm⁻¹, 3.5 km/s, 9.9 ps, 2.8%; branch 2 at q = (1/7, 0, 0), ×2, 16 cm⁻¹, 2.2 km/s, 18 ps, 2.7%; branch 2 at q = (0, 0, 1/7), ×2, 15 cm⁻¹, 2.2 km/s, 16 ps, 2.5%; branch 2 at q = (1/7, 1/5, 0), ×4, 21 cm⁻¹, 2.2 km/s, 9.3 ps, 2.2%; branch 3 at q = (1/7, 1/5, 0), ×4, 32 cm⁻¹, 3.3 km/s, 3.4 ps, 1.9%. The modes nearest Γ also stand for the longer waves that the mesh misses, so their shares, and those of the lowest frequencies, depend on the mesh. The four-phonon rates are sampled at random, so the lifetime and share of a mode that is scattered mostly that way can be far off.", "It would be 13% higher without four-phonon scattering, the same with one isotope of each element, and the same by relaxation times, which treat every collision as resisting the flow. Tunnelling between modes gives 46% of it, or 0.31 W/(m K), which is left out of the shares of the heat above. Our own correction for the longest sound waves, which phono3py's mesh samples poorly, gives 8% of the conductivity. In grains of 100 nm, whose walls scatter every phonon, it is 0.65 W/(m K), or 94% as much. That includes 0.31 W/(m K) of tunnelling, which was calculated again with the walls' scattering added to the modes' widths. Of the heat in those grains, tunnelling aside, half is carried below 36 cm⁻¹ and nine tenths below 498, and the lowest three branches carry 60%. With tunnelling, the conductivity within such a grain is 0.61 W/(m K) along a, 0.56 along b and 0.73 along c. Tunnelling isn't calculated again for the mean values without four-phonon scattering and with one isotope of each element, but is held at 0.31 W/(m K).", "By the fitted force constants, the lowest optical mode at Γ is 40 cm⁻¹, with 94% of its kinetic energy on Rb (74% on Rb1 and 16% on Rb3); and the lowest mode of the waves that double the cell, at q = (0, 1/2, 0), is 24 cm⁻¹, with 76% of its kinetic energy on Rb (30% on Rb1 and 23% on Rb3), 12% on O and 12% on Mn. Under 40 cm⁻¹ the fit can be off by tens of cm⁻¹, and can hide a weak instability. A mode can be low because its atoms are heavy, so these shares needn't show which atom is held most loosely.", "At 600 K its phonons are strongly damped. Heat then also shifts their frequencies, which is left out, and can change the value by a third or more.", "A separate calculation of its harmonic spectrum, by frozen waves, found no imaginary mode at its own wavevectors."]}, "run_times": {"this_property": ["Drawing of randomly displaced supercells: 2 s on 4 vCPUs (AMD EPYC).", "r²SCAN+U single point, 74 runs (spin-polarised): from 12 s (84 atoms, 2 k-points) to 6.2 min (140 atoms, 6 k-points) on 16 vCPUs, summing to 68 min.", "PBEsol+U single point, 2 runs (28 atoms, 18 k-points, spin-polarised): 43 to 53 s each on 4 vCPUs (Intel Xeon).", "PBEsol+U single point (28 atoms, 64 k-points, spin-polarised): 78 s on 16 vCPUs (Intel Xeon).", "PBEsol+U search for the lowest filling of the orbitals (28 atoms, 6 k-points, spin-polarised, light settings): 34 s on 4 vCPUs (Intel Xeon).", "PBEsol+U relaxation (28 atoms, 18 k-points, spin-polarised, 5 steps): 15 s on 16 vCPUs (AMD EPYC).", "PBEsol+U single point with band energies, 2 runs (28 atoms, 64 k-points, spin-polarised): 80 s (bands at 60 k-points) and 92 s (bands at 29 k-points) on 16 vCPUs (Intel Xeon).", "PBEsol+U DFPT permittivity and Born charges with their ground state (28 atoms, 36 k-points, further k-points of its own for the field's response, spin-polarised): 2.4 min on 16 vCPUs (Intel Xeon).", "phono3py and FourPhonon, phonon Boltzmann transport with three-phonon scattering and randomly sampled four-phonon processes, after a fit of force constants to given forces (28 atoms, 245 three-phonon q-points): 12 min on 16 vCPUs (AMD EPYC).", "Together these used 23 vCPU-hours."]}}